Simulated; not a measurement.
{"formula": "Tl2TmInBr6", "space_group": "R3", "property": "relaxed structure and formation energy", "method": {"name": "r²SCAN+rVV10", "program": "our DFT code"}, "notes": ["A learned potential took the relaxation's first steps, and DFT finished it. No distortion of lower symmetry was looked for, except any that an order of spins or orbitals brings, so the crystal may be unstable against one.", "The values with spin–orbit coupling rest on a further run, with no atom moved. All the others leave it out. In our tests on six compounds, our DFT code and VASP differed by 0.01 eV per atom on average in the coupling's effect on the formation energy.", "The hull is built from a list of measured and predicted phases of these elements, in the same method. Most of those were relaxed by a learned potential and then loosely by DFT, which in a few left the potential's cell as it was.", "A label such as Tl1 counts that element's sites, in the structure's order.", "Our list of phases has no other structure of this formula, so none was compared.", "Tm is calculated as trivalent, with its 4f electrons held in the core, so their moment and levels are left out. Its PAW file is pslibrary's, regenerated with an added f projector that was set by agreement with VASP.", "Holding 4f in the core leaves false steps in formation energy from one lanthanide to the next. The energy above the hull mostly cancels these steps. A frozen 4f shell overstates the lanthanides' contraction. In our r²SCAN tests against measured cells, insulators' volumes were typically 2% too large with Pr or Nd and 1 to 2% too small with Dy to Tm, against 0.5% too large with Y, La or Lu. Tm's empty 4f level may really lie below the conduction band, and narrow the gap.", "The gap in r²SCAN+rVV10 is usually too narrow, unless a real 4f level lies inside it.", "With spin–orbit coupling a gap in r²SCAN+rVV10 is usually too narrow, so it needn't be nearer the real one than the gap without.", "Its values with spin–orbit coupling are our DFT code's without it, plus the changes that VASP finds in r²SCAN, since our DFT code can't add it with our PAW files that hold 4f electrons in the core."], "caution": "Some of these results are doubtful; see the notes after them.", "values": {"formation_energy_eV_per_atom": -1.351, "energy_above_hull_meV_per_atom": 34, "band_gap_eV": 2.82, "gap_is_direct": true, "least_direct_gap_eV": 2.82, "density_g_per_cm3": 5.6, "volume_Å3_per_atom": 34.78, "magnetic_order_without_4f_moments": "none", "formation_energy_with_spin_orbit_eV_per_atom": -1.317, "band_gap_with_spin_orbit_eV": 2.62, "least_direct_gap_with_spin_orbit_eV": 2.69, "dimensions_of_bonding": 3, "is_polar": true, "nearest_neighbours_Å": {"Tm–Br": 2.74, "In–Br": 3.15, "Tl–Br": 3.27}, "neighbours": {"Tl1": "6 Br (3 at 3.27 and 3 at 3.54 Å)", "Tl2": "6 Br (3 at 3.32 and 3 at 3.36 Å)", "Tm": "6 Br (3 at 2.74 and 3 at 2.76 Å) [TmBr₆ octahedron, angles 86 to 95°]", "In": "6 Br (3 at 3.15 and 3 at 3.25 Å)", "Br1": "1 Tm at 2.74 Å, 1 In at 3.25 Å and 2 Tl at 3.32 and 3.54 Å", "Br2": "1 Tm at 2.76 Å, 1 In at 3.15 Å and 2 Tl at 3.27 and 3.36 Å"}, "lowest_mixture_of_other_formulas": [{"formula": "Tl3TmBr6", "space_group": "P2_1/c", "share_of_atoms": 0.667, "formation_energy_eV_per_atom": -1.43, "structure_is_from": "OQMD"}, {"formula": "InBr", "space_group": "Cmcm", "share_of_atoms": 0.2, "formation_energy_eV_per_atom": -0.741, "structure_is_from": "the Materials Project"}, {"formula": "TmBr3", "space_group": "C2/m", "share_of_atoms": 0.133, "formation_energy_eV_per_atom": -2.126, "structure_is_by_analogy": true}], "energy_above_that_mixture_meV_per_atom": 34}, "structure": {"cell": {"a": 8.247, "c": 17.714}, "sites": [["Tl", "3a", 0, 0, 0], ["Tl", "3a", 0, 0, 0.4747], ["Tm", "3a", 0, 0, 0.7145], ["In", "3a", 0, 0, 0.231], ["Br", "9b", 0.028, 0.4146, 0.4624], ["Br", "9b", 0.0775, 0.6819, 0.2857]], "relaxed_in": "r²SCAN+rVV10", "before_relaxation": {"source": "a calculated one from the Alexandria database", "space_group": "R3", "cell": {"a": 8.112, "c": 20.8}, "sites": [["Tl", "3a", 0, 0, 0], ["Tl", "3a", 0, 0, 0.4898], ["Tm", "3a", 0, 0, 0.6962], ["In", "3a", 0, 0, 0.2051], ["Br", "9b", 0.0259, 0.4086, 0.4353], ["Br", "9b", 0.0769, 0.6969, 0.28]]}}, "notes_on_the_results": {"notes": ["The crystal's relaxation moved far from the starting structure.", "Through its 6 Br, Tl1 shares a face with 1 In, edges with 3 Tm, and corners with 6 Tl (Tl–Br–Tl 103 to 124°) and 3 In. Through its 6 Br, Tl2 shares a face with 1 Tm, edges with 3 In, and corners with 6 Tl (Tl–Br–Tl 103 to 124°) and 3 Tm. Through its 6 Br, Tm shares a face with 1 Tl, edges with 3 Tl, and corners with 3 Tl and 6 In. Through its 6 Br, In shares a face with 1 Tl, edges with 3 Tl, and corners with 3 Tl and 6 Tm.", "The formation energy is relative to hcp Tl, hcp Tm (taken without spin, though weak 5d moments would lower that metal by about 25 meV per atom in r²SCAN with 4f frozen), fcc In and solid Br₂.", "No moments survive from a start with parallel spins.", "The band gap is direct, at the zone-boundary point k = (0, 0, 1.5). Here k is in the reciprocal axes of the conventional cell.", "In VASP's r²SCAN, the gap with spin–orbit coupling is 2.68 eV, against 2.88 eV without it. Its band edges weren't searched for again with spin–orbit coupling, so its gap with that may be too wide."], "on_the_method": {"known_error": "On compounds with a large volume per atom in our tests, it missed measured formation enthalpies by 0.06 eV per atom and volumes by 1.7% on average. Its competing phases and elements may have used any of our builds. Put on one zero, their energies agreed within 0.13 meV per atom in nine of ten, but about one magnetic run in fifty ended in another state."}}, "run_times": {"relaxation_and_ground_state": ["The learned potential PET-OMat, first guess at the structure, which DFT may not use (10 atoms): 6 s on 4 vCPUs (AMD EPYC).", "Our DFT code, r²SCAN+rVV10 single point (10 atoms, 3×3×3 k-mesh, spin-polarised): 16 s on 4 vCPUs (AMD EPYC).", "Our DFT code, r²SCAN+rVV10 relaxation, 2 runs (10 atoms, 3×3×3 k-mesh): 7 s (2 steps) and 15 s (9 steps) on 4 vCPUs (AMD EPYC).", "Our DFT code, r²SCAN+rVV10 relaxation (10 atoms, 5×5×5 k-mesh, 2 steps): 28 s on 16 vCPUs (Intel Xeon).", "Our DFT code, r²SCAN+rVV10 single point with band energies (10 atoms, 3×3×3 k-mesh, bands at 48 k-points): 8 s on 16 vCPUs (Intel Xeon).", "Our DFT code, r²SCAN+rVV10 single point with band energies (10 atoms, 3×3×3 k-mesh, bands at 4 k-points): 14 s on 4 vCPUs (Intel Xeon)."]}}